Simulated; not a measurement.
{"formula": "Hf4SnC3", "space_group": "P6_3/mmc", "property": "optical response and colour of a metal", "method": {"name": "r²SCAN", "program": "dft", "known_error": "In our tests on 21 metals, its reflectance near 633 nm missed the measured one by 4 percentage points in the median, but by 19 to 28 in copper, TiN and AuAl₂, and in an earlier test by 38 in VN."}, "notes": ["The spectrum is that of independent particles, without local fields or spin–orbit coupling. The free electrons' damping isn't calculated, but taken as 0.1 eV. The transitions between bands are smeared by 0.1 eV, and their lifetimes, which would smooth peaks and dips, are left out.", "A reflectance is a flat surface's at normal incidence, and the colour is that of its mirror reflection in daylight. They and ε are means over polarisations. The film is free-standing and has that mean ε, and the sunlight is AM1.5G. The sphere is far smaller than the wavelength, and a value for a range is a mean over photon energy.", "The lowest plasmon is taken as the first energy at which ε₁ rises through zero with an ε₂ under 2, or under 5 if that zero is sharp. The strongest peak of energy loss can lie far higher. Over 8 eV ε₁ often grazes zero, so the plasmon can be many eV wide, and another zero could have counted. Its energy hasn't been tested against measurement."], "structure": {"cell": {"a": 3.318, "c": 25.023}, "sites": [["Hf", "4e", 0, 0, 0.154], ["Hf", "4f", "1/3", "2/3", 0.0512], ["Sn", "2c", "1/3", "2/3", 0.25], ["C", "2a", 0, 0, 0], ["C", "4f", "1/3", "2/3", 0.6086]], "relaxed_in": "r²SCAN", "starting_structure": "a calculated one from the Open Quantum Materials Database"}, "values": {"unscreened_plasma_energy_of_free_electrons_eV": 4.16, "least_unscreened_plasma_energy_over_polarisations_eV": 3.8, "polarisation_of_plasmon_and_onset": "across c", "lowest_plasmon_eV": 19.79, "interband_onset_eV": null, "reflectance_percent": {"450 nm": 46, "550 nm": 49, "633 nm": 52, "650 nm": 53}, "permittivity_at_633_nm": {"ε1": 1.2, "ε2": 20}, "interband_ε2": {"0.5 eV": 25, "0.75 eV": 19, "1 eV": 27, "1.25 eV": 27, "1.5 eV": 22, "2 eV": 19, "3 eV": 13, "5 eV": 9.5}, "colour_CIELAB": {"L*": 76, "a*": 1, "b*": 3, "C*": 3}, "sunlight_absorbed_by_an_opaque_piece_percent": 47, "daylight_through_a_10_nm_film_percent": 26, "width_of_hyperbolic_range_eV": 0.0, "absorption_of_a_small_sphere_in_water_um2_per_um3": {"400 to 700 nm": 15, "700 to 1350 nm": 5.3}, "mean_interband_ε2_from_800_to_2500_nm": 24}, "ground_state": {"method": "r²SCAN", "program": "dft", "energy_above_hull_meV_per_atom": 0, "magnetic_order": "none"}, "notes_on_the_results": {"notes": ["The free electrons' plasma energy is 4.16 eV (4.3 across c and 3.8 along c). The plasmon is given for light polarised across c, where the crystal conducts best. That polarisation's ε₁ first rises through zero at 0.77 eV, but with an ε₂ of 20 that is too damped to count as a plasmon. The lowest zero that is sharp, or has little loss, is the plasmon at 19.79 eV.", "Up to 8 eV, the mean ε₂ of the transitions between bands has a local peak of 27 at 1.2 eV. For light polarised across c, the ε₂ of the transitions between bands is already over 1 at 0.3 eV, the lowest energy that is looked at, so no onset is given. A clear window, in which it stays under 1 just above the plasmon, is looked for only where the plasmon lies under 5 eV.", "At 633 nm, by axis, ε is −0.44 + 21i across c and 4.6 + 16i along c. Depending on the polarisation, it reflects 55% across c and 46% along c, a contrast of 9 points.", "The absorption of a small sphere of it in water has no strong, clear peak between 0.5 and 5 eV, but rises to 49 μm² per μm³ by 5 eV. The sphere's plasmon needs ε₁ near −3.5 and a small ε₂.", "From 6.24 eV to 7.68 eV, ε₁ is negative for one polarisation and positive for another, and that is the widest of several such stretches. But to count as hyperbolic it has to be larger in size than ε₂ in both, and no such range is 0.05 eV wide. Within that stretch it comes nearest at 7.35 eV, where ε is 0.76 + 5.9i across c and −0.79 + 6.2i along c."]}, "run_times": {"this_property": ["r²SCAN single point with independent-particle optics (16 atoms, 338 k-points, 245 bands, k·p interpolation between the k-points): 5.5 min on 4 vCPUs (Intel Xeon)."]}}